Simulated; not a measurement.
{"formula": "SrBi6O4(PO4)4", "space_group": "P-1", "property": "elastic stiffness", "method": {"name": "r²SCAN, from the stresses under strains of about 1% with the atoms relaxed, at 0 K", "program": "dft", "known_error": "In our tests of r²SCAN on semiconductors and insulators without moments, the bulk modulus was typically 6% from the measured one (167 crystals), and the shear modulus 4%, mostly too high (57)."}, "notes": ["The constants are the independent ones, in Voigt's notation, with x along a and y in the plane of a and b.", "The first three moduli are a polycrystal's, as Hill's means of Reuss's and Voigt's bounds, and they give the sound speeds and the Debye temperature. The hydrostatic bulk modulus is a single crystal's, in the limit of zero pressure. The minimum conductivity is Cahill's estimate of what vibrations alone would carry in the same solid fully disordered, at high temperature, and isn't the crystal's.", "An elastically stable crystal can still have unstable vibrations.", "The values leave out spin–orbit coupling.", "The remaining notes are on the crystal's structure and ground state.", "With spin–orbit coupling a gap in r²SCAN is usually too narrow, so it needn't be nearer the real one than the gap without."], "values": {"bulk_modulus_GPa": 67.7, "shear_modulus_GPa": 39.2, "young_modulus_GPa": 98.7, "poisson_ratio": 0.26, "elastically_stable": true, "elastic_constants_GPa": {"C11": 153, "C12": 24.0, "C13": 49.0, "C22": 126, "C23": 44.2, "C33": 103, "C44": 51.4, "C55": 41.7, "C66": 30.3, "C14": -1.0, "C15": -22.7, "C16": -5.6, "C24": -1.6, "C25": 4.7, "C26": -4.5, "C34": -0.5, "C35": -2.9, "C36": 7.3, "C45": 7.0, "C46": 3.7, "C56": 6.3}, "density_g_per_cm3": 6.96, "hydrostatic_bulk_modulus_GPa": 66.9, "bulk_modulus_bounds_GPa": [66.9, 68.4], "shear_modulus_bounds_GPa": [36.2, 42.3], "universal_anisotropy_index": 0.86, "bulk_over_shear_modulus": 1.72, "young_moduli_along_x_y_z_GPa": [117, 103, 72.6], "linear_compressibilities_along_x_y_z_per_TPa": [4.26, 5.09, 5.59], "longitudinal_sound_speed_km_per_s": 4.15, "transverse_sound_speed_km_per_s": 2.37, "mean_sound_speed_km_per_s": 2.64, "debye_temperature_K": 328, "minimum_lattice_thermal_conductivity_W_per_m_K": 0.86}, "structure": {"cell": {"a": 6.979, "b": 7.625, "c": 9.215, "alpha": 107.25, "beta": 93.22, "gamma": 112.18}, "sites": [["Sr", "1a", 0, 0, 0], ["Bi", "2i", 0.1941, 0.6954, 0.6731], ["Bi", "2i", 0.3322, 0.1262, 0.5102], ["Bi", "2i", 0.4352, 0.7892, 0.0837], ["P", "2i", 0.0475, 0.2684, 0.7581], ["P", "2i", 0.3456, 0.3982, 0.2576], ["O", "2i", 0.0477, 0.7891, 0.4142], ["O", "2i", 0.1228, 0.8269, 0.1556], ["O", "2i", 0.1288, 0.261, 0.2782], ["O", "2i", 0.1493, 0.5005, 0.8333], ["O", "2i", 0.2123, 0.1779, 0.76], ["O", "2i", 0.3226, 0.9057, 0.9011], ["O", "2i", 0.353, 0.3261, 0.0844], ["O", "2i", 0.3737, 0.6196, 0.314], ["O", "2i", 0.4449, 0.9702, 0.6343], ["O", "2i", 0.4805, 0.6218, 0.6457]], "relaxed_in": "r²SCAN", "starting_structure": "a measured one from the Crystallography Open Database"}, "ground_state": {"method": "r²SCAN", "program": "dft", "energy_above_hull_meV_per_atom": 0, "magnetic_order": "none"}, "notes_on_the_results": {"notes": ["The remaining notes are on the crystal's structure and ground state.", "Without spin–orbit coupling, a wide gap in r²SCAN of an oxide of Bi is typically within about 10% of the measured edge of absorption."]}, "run_times": {"this_property": ["r²SCAN relaxation in a fixed cell for the elastic constants, 13 runs (31 atoms, 60 k-points): from 38 s (5 steps) to 72 s (7 steps) on 16 vCPUs (AMD EPYC), summing to 12 min."]}}